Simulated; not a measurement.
{"material": "amorphous SiO₂/largely crystalline HfO₂ with an oxide layer of 75% Sm and 25% Ta", "family": "dipole layers between amorphous silica and largely crystalline hafnia", "design": {"dopant": "Sm", "codopant": "Ta", "share": 25}, "added_cations_1e14_per_cm2": {"Sm": 5.44, "Ta": 1.81}, "method": "Learned potentials made this structure. NEP89 quenched the two films, and PET-MAD relaxed them, and then, with every mass set to 25 u, melted the middle of the stack at 5000 K, held it at 3200 K for 4.5 ps, cooled it to 1400 K in 9 ps and then to 100 K, and relaxed it. r²SCAN in our DFT code at 500 eV (PAW, Γ point, dipole correction) then relaxed it for up to 12 steps, towards 0.12 eV/Å. Atoms tagged 0 stayed where the potentials put them, and those tagged 2 moved as one body. The undoped stacks' and crystalline oxides' values were calculated beforehand in our DFT code, with the same PAW files. A threshold shift is the vacuum step of a blank, which is the same stack with a layer of HfO₂, less this stack's. The learned potential is poor for open 4f shells, so it melted Y in place of Sm, and only the DFT relaxation tells the two apart. There Sm is trivalent, with its 4f electrons held in the core, so their levels are left out of the gap.", "check_against_measurements": "This method missed its check: for six elements, differences between mean shifts were 0.32 V off, where 0.25 was allowed and predicting no change gives 0.44. That supports a large change's direction, and not its size. The other quantities are unchecked. No measured shift was compared for Sm.", "limits": "There is no silicon channel, gate metal or fixed charge, and the layer was put at the interface by hand. The potentials have no explicit long-range electrostatics. PET-MAD's energies favour large dipoles more than r²SCAN's do, so it probably exaggerates differences between layers. The slab's free faces can set its gap. The melt's height is fixed by an assumed volume for each oxide, which the added thickness mostly repeats.", "note": "This is one small glass. Its step scatters from glass to glass by 0.6 to 1.2 V, depending on the layer, so only the mean of many is a prediction. A state's shares are as our DFT code divides it among the atoms, and another division would give other shares.", "caution": "Some of these results are doubtful; see the notes after them.", "zero_of_the_shifts": "The blank only adds HfO₂ to HfO₂, which should shift nothing, yet its vacuum step lies 0.26 ± 0.05 V from that of the stack with no layer, for an unknown cause. So the zero of these shifts is unsure by about that much, and those from the blank were mostly more negative than the measured ones.", "threshold_shift_of_all_cells_V": {"mean": -0.351, "standard_error": 0.07, "cells": 128, "mean_from_the_stack_with_no_layer": -0.087}, "r2SCAN": {"vacuum_step_hafnia_less_silica_eV": -2.032, "slab_gap_eV": 4.087, "highest_filled_state_shares": {"O": 0.96, "Si": 0.02, "Hf": 0.0, "Sm": 0.02, "Ta": 0.0}, "lowest_empty_state_shares": {"O": 0.41, "Si": 0.0, "Hf": 0.53, "Sm": 0.01, "Ta": 0.04}, "threshold_shift_V": 0.405, "largest_force_left_eV_per_angstrom": 0.118, "dopants": {"Sm": {"effective_coordination_number": 4.79, "oxygen_bond_angstrom": 2.295, "share_of_its_oxygens_on_Si": 0.68, "share_of_its_oxygens_on_Hf": 0.36}, "Ta": {"effective_coordination_number": 4.34, "oxygen_bond_angstrom": 1.911, "share_of_its_oxygens_on_Si": 0.3, "share_of_its_oxygens_on_Hf": 0.4}}, "Si_O_Si_bridges": 39, "oxygens_on_one_Si": 18, "O_O_bonds": 0}, "structure_from_the_learned_potentials": {"cell_angstrom": [10.5, 10.5, 30.0], "elements": "O O O Si O Si Si Si O O O O O O Si O Si Si O O O O O O Si O Si O O Si Si Si O Si O O O Si Si O O O O O O O O Si O O O Si O Si O O O O O O Si O Si O Si O Si O Si O Si O O O O O O O Hf O O O O O O Hf Hf Hf O Hf O Hf O O Hf O O O O O O O O O O Hf O O Hf O O O O Hf O Hf Hf O O O O Hf O Hf O O Hf O O O Hf Hf O O Hf Hf Hf Hf O Hf Hf O O Hf O O O Sm Ta Sm Sm O Sm O O O O Sm Sm O O O O O O Ta", "tags": "1010001111111110011110001100010101011111001110111010111000000010011100001121121121221222111112221212112112221122111122222121122111112122222122211111111111111111111111", "positions_angstrom": [[3.743, 6.083, 10.715], [4.009, 0.845, 5.999], [1.273, 2.14, 12.268], [4.506, 9.771, 6.114], [3.148, 3.468, 6.466], [2.521, 4.906, 7.062], [3.315, 4.744, 9.971], [8.94, 3.013, 9.462], [9.419, 0.388, 14.08], [7.275, 2.716, 12.592], [8.537, 2.347, 16.403], [1.599, 10.088, 11.503], [1.908, 4.061, 10.357], [7.712, 9.36, 12.459], [8.065, 9.994, 13.928], [4.399, 2.02, 8.359], [7.486, 9.611, 6.305], [4.438, 2.128, 9.973], [6.784, 0.375, 14.456], [3.138, 1.396, 10.571], [6.295, 9.55, 10.151], [7.993, 0.663, 6.164], [10.472, 0.589, 6.548], [8.596, 8.468, 5.891], [4.234, 2.678, 16.271], [3.63, 8.567, 10.603], [9.773, 7.464, 6.446], [3.448, 8.718, 5.402], [9.188, 4.302, 8.576], [2.356, 0.95, 11.886], [3.411, 1.947, 7.061], [7.107, 2.071, 11.168], [0.634, 7.739, 5.557], [0.82, 3.556, 11.474], [2.069, 1.305, 7.719], [3.02, 0.75, 13.348], [2.016, 7.783, 12.628], [7.761, 9.735, 10.884], [5.255, 7.155, 13.545], [7.464, 3.184, 10.058], [2.666, 6.396, 6.354], [0.243, 10.16, 8.944], [8.905, 8.817, 10.184], [4.471, 3.69, 10.335], [0.722, 4.677, 12.575], [9.349, 5.873, 6.374], [5.639, 1.491, 10.812], [2.092, 8.55, 11.248], [0.981, 7.955, 10.205], [8.902, 1.745, 8.442], [8.119, 0.813, 10.898], [9.834, 4.478, 7.087], [5.618, 7.215, 11.943], [9.371, 3.715, 16.042], [10.036, 3.02, 10.648], [1.863, 9.152, 7.242], [10.144, 7.732, 8.023], [6.03, 9.548, 5.532], [9.42, 3.087, 6.282], [0.948, 4.583, 7.236], [9.185, 1.55, 6.842], [3.348, 5.159, 8.42], [4.745, 7.346, 10.546], [7.209, 9.273, 7.868], [2.166, 7.961, 6.128], [4.866, 8.601, 14.122], [10.292, 8.653, 9.359], [5.103, 2.462, 14.943], [1.078, 0.036, 7.604], [4.611, 9.432, 7.711], [5.838, 8.989, 8.666], [5.655, 7.423, 9.054], [0.39, 6.006, 19.142], [3.168, 0.91, 20.46], [1.658, 4.322, 24.545], [3.117, 9.579, 18.732], [8.285, 7.703, 20.575], [4.097, 0.813, 24.595], [1.297, 2.956, 17.189], [9.977, 6.701, 14.423], [1.693, 2.575, 22.589], [0.643, 1.168, 16.808], [1.657, 0.822, 24.542], [6.91, 7.816, 24.546], [0.629, 0.706, 20.899], [5.534, 4.316, 23.072], [0.286, 4.319, 23.07], [8.203, 6.065, 24.17], [0.501, 4.259, 20.973], [6.902, 2.726, 20.518], [5.728, 9.528, 18.995], [1.87, 6.097, 20.465], [5.657, 6.102, 18.895], [4.1, 4.315, 24.596], [5.534, 0.814, 23.073], [9.347, 0.818, 24.598], [3.034, 7.865, 20.677], [1.695, 9.567, 22.588], [8.399, 5.823, 18.935], [9.35, 4.317, 24.595], [8.649, 9.71, 19.115], [0.487, 7.943, 20.856], [9.666, 2.57, 22.78], [2.823, 2.955, 18.582], [8.96, 7.354, 17.019], [8.201, 9.565, 24.171], [9.671, 9.57, 22.782], [4.418, 2.565, 22.782], [7.15, 9.41, 20.45], [5.669, 4.398, 20.879], [6.944, 6.067, 22.586], [9.669, 6.067, 22.776], [5.785, 7.808, 20.901], [4.342, 4.388, 19.17], [0.809, 8.775, 18.298], [9.616, 4.266, 19.462], [8.2, 2.567, 24.173], [4.419, 9.564, 22.78], [6.946, 9.561, 22.589], [6.909, 4.319, 24.542], [1.659, 7.816, 24.539], [4.574, 0.722, 19.038], [1.695, 6.064, 22.583], [9.603, 7.6, 18.959], [4.599, 4.125, 16.987], [4.42, 6.065, 22.78], [0.283, 0.82, 23.072], [6.148, 0.782, 20.832], [4.453, 1.21, 17.034], [5.434, 2.592, 19.12], [1.74, 9.537, 20.395], [1.831, 2.51, 20.466], [9.351, 7.815, 24.592], [4.229, 8.072, 17.154], [0.286, 7.816, 23.067], [5.538, 7.814, 23.073], [2.95, 6.064, 24.168], [2.949, 2.566, 24.171], [4.099, 7.814, 24.596], [7.088, 6.03, 20.443], [2.951, 9.563, 24.17], [6.943, 2.565, 22.59], [6.906, 0.816, 24.542], [4.466, 7.798, 19.243], [2.175, 6.954, 16.049], [10.144, 4.255, 17.373], [4.011, 6.122, 13.973], [4.426, 6.184, 16.091], [2.318, 8.585, 16.999], [4.541, 0.052, 14.754], [9.382, 0.987, 18.077], [3.166, 6.124, 18.804], [0.89, 1.172, 14.538], [8.132, 8.686, 14.877], [0.374, 2.526, 19.039], [2.348, 9.865, 15.712], [2.993, 4.325, 20.685], [1.56, 6.192, 13.823], [7.176, 2.537, 14.608], [8.336, 2.489, 19.208], [2.696, 2.75, 15.756], [8.193, 4.332, 20.929], [6.425, 6.572, 14.631], [8.288, 4.735, 15.414], [0.199, 3.275, 15.198], [8.428, 6.877, 15.308]]}, "structure_after_r2SCAN": {"cell_angstrom": [10.5, 10.5, 30.0], "elements": "O O O Si O Si Si Si O O O O O O Si O Si Si O O O O O O Si O Si O O Si Si Si O Si O O O Si Si O O O O O O O O Si O O O Si O Si O O O O O O Si O Si O Si O Si O Si O Si O O O O O O O Hf O O O O O O Hf Hf Hf O Hf O Hf O O Hf O O O O O O O O O O Hf O O Hf O O O O Hf O Hf Hf O O O O Hf O Hf O O Hf O O O Hf Hf O O Hf Hf Hf Hf O Hf Hf O O Hf O O O Sm Ta Sm Sm O Sm O O O O Sm Sm O O O O O O Ta", "tags": "1010001111111110011110001100010101011111001110111010111000000010011100001121121121221222111112221212112112221122111122222121122111112122222122211111111111111111111111", "positions_angstrom": [[3.698, 6.087, 10.701], [4.009, 0.845, 5.999], [1.262, 2.118, 12.237], [4.506, 9.771, 6.114], [3.148, 3.468, 6.466], [2.521, 4.906, 7.062], [3.278, 4.738, 9.969], [8.92, 3.01, 9.442], [9.286, 0.324, 14.114], [7.234, 2.756, 12.519], [8.384, 2.32, 16.416], [1.555, 10.059, 11.494], [1.859, 4.084, 10.367], [7.666, 9.302, 12.463], [7.932, 9.952, 13.938], [4.399, 2.02, 8.359], [7.486, 9.611, 6.305], [4.404, 2.116, 9.97], [6.643, 0.358, 14.391], [3.125, 1.349, 10.568], [6.29, 9.54, 10.154], [7.993, 0.663, 6.164], [10.472, 0.589, 6.548], [8.596, 8.468, 5.891], [4.065, 2.597, 16.375], [3.618, 8.572, 10.584], [9.773, 7.464, 6.446], [3.448, 8.718, 5.402], [9.188, 4.302, 8.576], [2.325, 0.913, 11.873], [3.411, 1.947, 7.061], [7.083, 2.053, 11.122], [0.634, 7.739, 5.557], [0.77, 3.515, 11.449], [2.069, 1.305, 7.719], [2.963, 0.686, 13.346], [2.034, 7.759, 12.601], [7.751, 9.712, 10.894], [5.181, 7.008, 13.516], [7.431, 3.159, 10.002], [2.666, 6.396, 6.354], [0.243, 10.16, 8.944], [8.91, 8.811, 10.201], [4.409, 3.672, 10.366], [0.571, 4.594, 12.575], [9.349, 5.873, 6.374], [5.621, 1.472, 10.773], [2.081, 8.534, 11.222], [0.98, 7.934, 10.181], [8.902, 1.745, 8.442], [8.1, 0.792, 10.923], [9.834, 4.478, 7.087], [5.563, 7.193, 11.935], [9.23, 3.69, 16.114], [10.005, 2.963, 10.623], [1.863, 9.152, 7.242], [10.144, 7.732, 8.023], [6.03, 9.548, 5.532], [9.42, 3.087, 6.282], [0.948, 4.583, 7.236], [9.185, 1.55, 6.842], [3.348, 5.159, 8.42], [4.716, 7.336, 10.52], [7.209, 9.273, 7.868], [2.166, 7.961, 6.128], [4.749, 8.372, 14.258], [10.285, 8.654, 9.355], [4.901, 2.398, 15.029], [1.078, 0.036, 7.604], [4.611, 9.432, 7.711], [5.838, 8.989, 8.666], [5.655, 7.423, 9.054], [0.151, 5.914, 19.256], [2.939, 0.83, 20.572], [1.439, 4.228, 24.641], [2.877, 9.507, 18.837], [8.056, 7.588, 20.677], [3.878, 0.719, 24.691], [1.106, 2.879, 17.287], [9.853, 6.74, 14.435], [1.474, 2.481, 22.684], [0.504, 1.092, 16.886], [1.438, 0.728, 24.637], [6.69, 7.722, 24.642], [0.395, 0.616, 20.997], [5.315, 4.222, 23.168], [0.067, 4.224, 23.166], [7.983, 5.971, 24.266], [0.273, 4.159, 21.071], [6.683, 2.633, 20.608], [5.499, 9.441, 19.106], [1.636, 6.019, 20.558], [5.425, 6.025, 18.98], [3.88, 4.221, 24.692], [5.315, 0.72, 23.169], [9.128, 0.724, 24.693], [2.808, 7.794, 20.786], [1.476, 9.472, 22.683], [8.159, 5.723, 19.007], [9.131, 4.223, 24.691], [8.4, 9.553, 19.204], [0.264, 7.854, 20.959], [9.446, 2.475, 22.876], [2.619, 2.859, 18.696], [8.771, 7.279, 17.076], [7.982, 9.47, 24.267], [9.452, 9.476, 22.878], [4.198, 2.47, 22.878], [6.923, 9.301, 20.548], [5.446, 4.312, 20.976], [6.725, 5.973, 22.682], [9.45, 5.973, 22.872], [5.559, 7.714, 21.002], [4.118, 4.308, 19.272], [0.59, 8.666, 18.374], [9.388, 4.17, 19.554], [7.98, 2.472, 24.268], [4.2, 9.47, 22.875], [6.726, 9.467, 22.684], [6.69, 4.225, 24.638], [1.44, 7.721, 24.635], [4.345, 0.637, 19.157], [1.476, 5.969, 22.679], [9.356, 7.504, 19.025], [4.418, 4.035, 17.108], [4.2, 5.97, 22.875], [0.064, 0.726, 23.168], [5.924, 0.687, 20.936], [4.285, 1.141, 17.154], [5.203, 2.506, 19.244], [1.504, 9.449, 20.489], [1.606, 2.43, 20.558], [9.132, 7.721, 24.688], [4.042, 8.055, 17.271], [0.067, 7.722, 23.163], [5.318, 7.72, 23.168], [2.731, 5.97, 24.264], [2.73, 2.472, 24.267], [3.88, 7.72, 24.692], [6.864, 5.934, 20.526], [2.731, 9.469, 24.266], [6.724, 2.471, 22.685], [6.687, 0.721, 24.638], [4.237, 7.719, 19.354], [2.058, 6.869, 16.13], [9.944, 4.179, 17.486], [3.978, 5.938, 13.948], [4.377, 6.156, 16.138], [2.122, 8.496, 17.091], [4.415, -0.089, 14.856], [9.149, 0.856, 18.092], [2.93, 6.056, 18.916], [0.803, 1.118, 14.554], [7.939, 8.679, 14.949], [0.16, 2.441, 19.128], [2.144, 9.757, 15.785], [2.767, 4.245, 20.785], [1.475, 6.133, 13.819], [6.996, 2.618, 14.574], [8.106, 2.404, 19.292], [2.526, 2.67, 15.874], [7.969, 4.244, 21.023], [6.41, 6.44, 14.531], [8.192, 4.736, 15.475], [0.084, 3.269, 15.309], [8.305, 6.856, 15.318]]}, "notes_on_the_results": {"known_limit": "Where our DFT code holds a lanthanide's 4f shell in the core, it uses pslibrary's PAW files with an added f projector. That projector was set by agreement with VASP, so a repeat in VASP isn't wholly independent. "}, "run_times": ["melt and quench of 2 cells with the learned potential PET-MAD, 64 runs (166 atoms): 3,091 to 5,809 s each on 4 vCPUs (AMD EPYC, Intel Xeon).", "r²SCAN relaxation in our DFT code, 128 runs (166 atoms): 147 to 1,119 s each on 16 vCPUs (AMD EPYC, Intel Xeon).", "HSE06 single point in our DFT code, 4 runs (166 atoms): 480 to 665 s each on 16 vCPUs (AMD EPYC)."]}